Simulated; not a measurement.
{"formula": "YPd4Si2", "space_group": "P4_2/mnm", "property": "electric field gradients and quadrupole couplings", "method": {"name": "r²SCAN", "program": "our DFT code", "known_error": "In our tests on 74 crystals, 83 quadrupole couplings of various elements lay typically 10% from the measured ones, and within 25% four times in five, though small ones can be far off."}, "notes": ["The gradients are for atoms at rest. Vzz is the tensor's principal value of largest size. A coupling is the size of eQVzz/h, for the isotope's tabulated quadrupole moment Q (Stone, IAEA, INDC(NDS)-0833, 2021).", "The gradient at Pd is what is left of large parts that cancel. In our repeats of gradients over 0.3 × 10²¹ V/m² that passed our other checks, our DFT code's and VASP's sizes differed by over a quarter at 3 of 36 sites of Pd and 12 of 55 of Pt."], "caution": "Some of these results are doubtful; see the notes after them.", "structure": {"cell": {"a": 7.83, "c": 3.709}, "sites": [["Y", "2a", 0, 0, 0], ["Pd", "8i", 0.1795, 0.5739, 0], ["Si", "4f", 0.2733, 0.2733, 0]], "relaxed_in": "r²SCAN", "starting_structure": "a calculated one from the Alexandria database"}, "values": {"sites": {"Y": {"Vzz_1e21_V_per_m2": 4.64, "asymmetry": 0.74}, "Pd": {"Vzz_1e21_V_per_m2": -5.17, "asymmetry": 0.5, "Vzz_axis": "at right angles to c", "isotope": "105Pd", "quadrupole_coupling_size_MHz": 82.6, "highest_NQR_line_MHz": 23.7}, "Si": {"Vzz_1e21_V_per_m2": -0.67, "asymmetry": 0.13}}}, "ground_state": {"method": "r²SCAN", "program": "our DFT code", "energy_above_hull_meV_per_atom": 32, "magnetic_order": "none"}, "notes_on_the_results": {"notes": ["By Löwdin's projections, Pd's d orbitals hold 9.28 electrons, and dxy + dx²−y² − (dxz + dyz)/2 − dz² is −0.04, with z along the axis of Vzz. These counts move charge from anions to cations, so they compare only between sites with like neighbours, and to about 0.03 electron. A positive imbalance makes Vzz more positive, but uneven p orbitals, which aren't counted, often outweigh it.", "At Y and Si, a coarser mesh of k-points may change the gradient by up to a quarter, or by 0.04 × 10²¹ V/m² where it is small."]}, "run_times": {"this_property": ["Our DFT code, r²SCAN single point with electric field gradients (14 atoms, 792 k-points): 15 s on 16 vCPUs (AMD EPYC).", "Our DFT code, r²SCAN single point with electric field gradients (14 atoms, 400 k-points): 33 s on 4 vCPUs (Intel Xeon).", "Our DFT code, r²SCAN single point (14 atoms, 400 k-points): 53 s on 4 vCPUs (Intel Xeon).", "Together these used 9.7 vCPU-minutes."]}}